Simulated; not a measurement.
{"material": "amorphous SiO₂/largely crystalline HfO₂ with an oxide layer of 50% Be and 50% V", "family": "dipole layers between amorphous silica and largely crystalline hafnia", "design": {"dopant": "V", "codopant": "Be", "share": 50}, "added_cations_1e14_per_cm2": {"Be": 3.63, "V": 3.63}, "method": "Learned potentials made this structure. NEP89 quenched the two films, and PET-MAD relaxed them, and then, with every mass set to 25 u, melted the middle of the stack at 5000 K, held it at 3200 K for 4.5 ps, cooled it to 1400 K in 9 ps and then to 100 K, and relaxed it. r²SCAN at 500 eV (PAW, Γ point, dipole correction) then relaxed it for up to 12 steps, towards 0.12 eV/Å. Atoms tagged 0 stayed where the potentials put them, and those tagged 2 moved as one body. The undoped stacks' and crystalline oxides' values were calculated beforehand in the DFT code, with the same PAW files. A threshold shift is the vacuum step of a blank, which is the same stack with a layer of HfO₂, less this stack's.", "check_against_measurements": "This method missed its check: for six elements, differences between mean shifts were 0.32 V off, where 0.25 was allowed and predicting no change gives 0.44. That supports a large change's direction, and not its size. The other quantities are unchecked. No measured shift was compared for Be. No measured shift was compared for V.", "limits": "There is no silicon channel, gate metal or fixed charge, and the layer was put at the interface by hand. The potentials have no explicit long-range electrostatics. PET-MAD's energies favour large dipoles more than r²SCAN's do, so it probably exaggerates differences between layers. The slab's free faces can set its gap. The melt's height is fixed by an assumed volume for each oxide, which the added thickness mostly repeats.", "note": "This is one small glass. Its step scatters from glass to glass by 0.6 to 1.2 V, depending on the layer, so only the mean of many is a prediction. A state's shares are as the DFT code divides it among the atoms, and another division would give other shares.", "zero_of_the_shifts": "The blank only adds HfO₂ to HfO₂, which should shift nothing, yet its vacuum step lies 0.26 ± 0.05 V from that of the stack with no layer, for an unknown cause. So the zero of these shifts is unsure by about that much, and those from the blank were mostly more negative than the measured ones.", "threshold_shift_of_all_cells_V": {"mean": 0.004, "standard_error": 0.084, "cells": 123, "mean_from_the_stack_with_no_layer": 0.261}, "r2SCAN": {"vacuum_step_hafnia_less_silica_eV": -1.152, "slab_gap_eV": 1.879, "highest_filled_state_shares": {"Si": 0.03, "O": 0.94, "Hf": 0.0, "Be": 0.01, "V": 0.01}, "lowest_empty_state_shares": {"Si": 0.0, "O": 0.27, "Hf": 0.02, "Be": 0.01, "V": 0.69}, "threshold_shift_V": 0.756, "largest_force_left_eV_per_angstrom": 0.091, "dopants": {"Be": {"effective_coordination_number": 3.27, "oxygen_bond_angstrom": 1.571, "share_of_its_oxygens_on_Si": 0.54, "share_of_its_oxygens_on_Hf": 0.46}, "V": {"effective_coordination_number": 3.82, "oxygen_bond_angstrom": 1.725, "share_of_its_oxygens_on_Si": 0.12, "share_of_its_oxygens_on_Hf": 0.75}}, "Si_O_Si_bridges": 41, "oxygens_on_one_Si": 14, "O_O_bonds": 0}, "structure_from_the_learned_potentials": {"cell_angstrom": [10.5, 10.5, 30.0], "elements": "Si O O Si Si Si Si O O Si Si O Si O O O O O O Si O O Si O O O O Si O Si O Si O O O O O O Si O O O Si O Si O Si Si O Si O Si Si O O Si O O O O O O O Si O Si O O O O O O O O O O Hf O O O O O O Hf Hf O Hf Hf Hf Hf O Hf O O Hf Hf Hf O O O O O O Hf Hf O O O O O O O Hf O O Hf O O O O O Hf O Hf O O O O O O O Hf O Hf O Hf Hf O O O Hf O Hf Hf O O O O Be V V O Be O V O O O Be O Be O O V O O", "tags": "1110011111001010100011011001101010001010101110000111001010011011011101011112112112111111121112112111212211211121221112212111221212211211211122111111111111111111111111", "positions_angstrom": [[2.148, 2.423, 14.509], [3.356, 5.316, 10.192], [3.573, 7.745, 10.723], [3.596, 3.694, 6.775], [5.059, 10.08, 8.595], [6.915, 4.841, 12.224], [10.06, 4.807, 16.105], [8.337, 8.558, 10.828], [0.942, 2.32, 13.485], [9.788, 7.797, 13.179], [6.963, 6.134, 8.362], [6.933, 4.547, 8.653], [9.243, 9.855, 11.211], [4.485, 0.013, 5.384], [5.877, 8.774, 11.518], [4.47, 0.942, 7.899], [3.049, 1.108, 14.851], [0.477, 1.61, 8.042], [4.698, 9.013, 7.447], [1.615, 8.083, 7.234], [1.371, 6.63, 11.264], [10.072, 5.809, 9.568], [4.222, 6.594, 6.728], [0.236, 4.334, 11.868], [7.722, 4.047, 11.029], [10.227, 4.294, 7.384], [6.672, 10.283, 8.761], [4.31, 9.042, 11.25], [5.358, 4.104, 12.24], [5.058, 1.201, 6.381], [8.934, 2.83, 13.103], [3.952, 9.093, 5.983], [10.027, 10.387, 9.883], [4.401, 7.62, 5.447], [2.312, 8.982, 6.024], [0.42, 6.954, 7.161], [4.297, 9.61, 16.041], [8.428, 6.353, 7.66], [3.032, 3.872, 9.624], [5.656, 6.439, 7.47], [10.189, 9.156, 12.388], [4.059, 3.789, 8.322], [4.932, 2.647, 11.46], [3.455, 2.808, 10.8], [7.22, 3.281, 9.632], [4.502, 2.638, 5.931], [7.608, 0.792, 7.862], [0.862, 3.185, 7.859], [8.03, 2.126, 8.734], [6.974, 7.738, 10.977], [6.146, 9.261, 14.169], [0.018, 5.781, 11.139], [9.959, 5.845, 7.9], [2.048, 3.235, 6.759], [3.512, 5.986, 12.746], [10.395, 0.1, 8.296], [6.697, 7.202, 9.503], [1.39, 3.783, 9.286], [3.802, 5.15, 6.126], [4.271, 10.047, 9.984], [0.355, 7.454, 14.325], [8.996, 0.065, 7.433], [10.444, 4.49, 14.568], [2.96, 6.395, 11.322], [0.916, 9.347, 8.035], [10.323, 3.533, 13.22], [5.934, 2.472, 10.211], [6.421, 4.296, 17.701], [6.688, 1.162, 6.546], [9.51, 6.558, 12.161], [2.917, 7.122, 7.642], [6.786, 6.401, 11.867], [3.909, 10.271, 20.681], [1.418, 3.959, 19.987], [3.036, 2.326, 18.225], [6.85, 0.348, 24.616], [5.219, 6.962, 20.097], [9.935, 3.501, 17.086], [8.779, 6.124, 22.975], [7.972, 9.955, 19.314], [9.261, 2.378, 19.882], [10.044, 4.084, 22.234], [2.555, 7.53, 18.172], [4.651, 0.123, 13.939], [8.178, 3.248, 18.521], [9.326, 7.714, 17.929], [9.657, 10.216, 18.082], [4.254, 7.836, 16.771], [0.268, 2.465, 21.095], [5.377, 5.924, 23.485], [0.406, 9.42, 19.704], [5.699, 2.475, 21.767], [2.812, 7.488, 15.552], [3.69, 9.515, 23.443], [6.096, 10.132, 19.786], [10.487, 5.984, 21.62], [7.716, 7.702, 22.269], [3.939, 5.183, 19.664], [5.403, 1.092, 18.389], [7.488, 3.06, 15.709], [6.762, 4.925, 24.459], [4.858, 8.581, 18.752], [0.482, 7.625, 22.739], [5.61, 9.966, 23.425], [2.564, 9.145, 19.551], [6.241, 8.497, 20.989], [7.523, 2.79, 22.526], [6.239, 6.144, 21.67], [6.56, 2.927, 19.862], [3.424, 7.693, 20.942], [2.101, 2.587, 22.36], [0.675, 6.565, 19.793], [2.854, 0.659, 22.188], [6.175, 7.994, 23.595], [4.838, 5.063, 14.902], [0.972, 7.694, 16.132], [2.691, 10.388, 18.081], [6.495, 0.38, 21.808], [4.735, 4.211, 22.462], [4.12, 2.635, 20.527], [3.623, 6.655, 23.987], [2.97, 4.101, 21.45], [3.387, 5.216, 17.136], [4.022, 0.926, 16.959], [8.658, 9.381, 22.887], [10.002, 0.916, 22.331], [8.925, 5.109, 19.172], [9.014, 2.511, 24.565], [6.129, 7.123, 16.003], [1.95, 5.75, 21.953], [4.57, 1.401, 23.012], [6.861, 5.022, 15.704], [1.769, 3.004, 15.999], [8.292, 1.04, 23.446], [8.405, 0.533, 11.85], [10.303, 9.436, 21.665], [8.416, 4.167, 23.66], [8.676, 5.626, 16.192], [1.643, 1.056, 20.393], [8.345, 0.824, 14.541], [2.573, 7.783, 22.743], [1.568, 9.714, 22.491], [1.881, 5.549, 18.711], [4.848, 3.286, 18.716], [0.252, 9.421, 16.649], [3.661, 9.615, 12.598], [5.037, 1.544, 12.616], [7.734, 9.461, 16.353], [0.626, 2.496, 17.055], [7.174, 8.438, 15.186], [8.612, 6.812, 19.097], [8.315, 1.347, 17.451], [1.944, 1.28, 18.794], [7.29, 4.869, 13.78], [7.485, 1.38, 15.836], [5.796, 1.028, 15.571], [3.144, 3.649, 14.049], [0.721, 5.722, 16.887], [8.571, 1.386, 13.052], [9.066, 7.562, 20.739], [4.182, 4.795, 13.327], [4.584, 2.986, 16.476], [6.914, 6.833, 18.934], [3.65, 4.201, 15.81], [0.53, 1.304, 17.982], [8.387, 7.915, 14.07]]}, "structure_after_r2SCAN": {"cell_angstrom": [10.5, 10.5, 30.0], "elements": "Si O O Si Si Si Si O O Si Si O Si O O O O O O Si O O Si O O O O Si O Si O Si O O O O O O Si O O O Si O Si O Si Si O Si O Si Si O O Si O O O O O O O Si O Si O O O O O O O O O O Hf O O O O O O Hf Hf O Hf Hf Hf Hf O Hf O O Hf Hf Hf O O O O O O Hf Hf O O O O O O O Hf O O Hf O O O O O Hf O Hf O O O O O O O Hf O Hf O Hf Hf O O O Hf O Hf Hf O O O O Be V V O Be O V O O O Be O Be O O V O O", "tags": "1110011111001010100011011001101010001010101110000111001010011011011101011112112112111111121112112111212211211121221112212111221212211211211122111111111111111111111111", "positions_angstrom": [[2.606, 2.571, 14.43], [3.331, 5.37, 10.118], [3.761, 7.776, 10.638], [3.596, 3.694, 6.775], [5.059, 10.08, 8.595], [7.09, 4.818, 12.187], [10.522, 4.991, 15.929], [8.442, 8.544, 10.837], [1.403, 2.439, 13.407], [10.028, 7.837, 13.14], [6.963, 6.134, 8.362], [6.933, 4.547, 8.653], [9.318, 9.864, 11.213], [4.485, 0.013, 5.384], [5.997, 8.779, 11.496], [4.47, 0.942, 7.899], [3.473, 1.257, 14.831], [0.477, 1.61, 8.042], [4.698, 9.013, 7.447], [1.615, 8.083, 7.234], [1.458, 6.878, 11.099], [10.108, 5.842, 9.559], [4.222, 6.594, 6.728], [0.656, 4.487, 11.762], [7.844, 4.017, 10.976], [10.227, 4.294, 7.384], [6.672, 10.283, 8.761], [4.434, 9.07, 11.243], [5.484, 4.218, 12.105], [5.058, 1.201, 6.381], [9.426, 2.876, 12.839], [3.952, 9.093, 5.983], [10.046, 10.426, 9.88], [4.401, 7.62, 5.447], [2.312, 8.982, 6.024], [0.42, 6.954, 7.161], [4.867, 9.797, 15.914], [8.428, 6.353, 7.66], [3.027, 3.902, 9.612], [5.656, 6.439, 7.47], [10.348, 9.194, 12.322], [4.059, 3.789, 8.322], [4.994, 2.734, 11.404], [3.489, 2.897, 10.825], [7.257, 3.288, 9.601], [4.502, 2.638, 5.931], [7.608, 0.792, 7.862], [0.862, 3.185, 7.859], [8.03, 2.126, 8.734], [7.086, 7.718, 11.002], [6.516, 9.371, 13.942], [0.193, 5.891, 11.073], [9.959, 5.845, 7.9], [2.048, 3.235, 6.759], [3.531, 6.068, 12.656], [10.395, 0.1, 8.296], [6.742, 7.138, 9.563], [1.39, 3.783, 9.286], [3.802, 5.15, 6.126], [4.336, 10.111, 10.018], [0.662, 7.547, 14.231], [8.996, 0.065, 7.433], [10.859, 4.597, 14.405], [3.02, 6.492, 11.221], [0.916, 9.347, 8.035], [10.774, 3.623, 13.081], [5.954, 2.506, 10.146], [6.859, 4.75, 17.686], [6.688, 1.162, 6.546], [9.7, 6.562, 12.184], [2.917, 7.122, 7.642], [6.999, 6.415, 11.969], [4.61, 10.596, 20.527], [2.084, 4.213, 19.794], [3.698, 2.567, 18.053], [7.483, 0.669, 24.437], [5.899, 7.224, 19.886], [10.468, 3.686, 16.916], [9.412, 6.446, 22.797], [8.752, 10.265, 19.361], [9.906, 2.723, 19.637], [10.677, 4.405, 22.056], [3.055, 7.737, 18.187], [4.949, 0.171, 13.836], [8.687, 3.451, 18.248], [10.053, 7.952, 17.655], [10.379, 10.536, 18.032], [4.606, 8.028, 16.676], [0.883, 2.781, 20.884], [6.01, 6.246, 23.307], [1.138, 9.616, 19.571], [6.323, 2.799, 21.6], [3.067, 7.924, 15.544], [4.323, 9.837, 23.265], [6.829, 10.45, 19.656], [11.097, 6.305, 21.495], [8.349, 8.024, 22.091], [4.555, 5.455, 19.479], [6.111, 1.267, 18.132], [7.923, 3.188, 16.095], [7.395, 5.247, 24.281], [5.39, 8.789, 18.573], [1.115, 7.947, 22.561], [6.243, 10.288, 23.247], [3.287, 9.444, 19.451], [6.855, 8.797, 20.8], [8.156, 3.112, 22.347], [6.883, 6.447, 21.493], [7.149, 3.091, 19.66], [4.123, 7.978, 20.818], [2.734, 2.909, 22.182], [0.965, 6.624, 19.529], [3.487, 0.981, 22.01], [6.808, 8.316, 23.417], [5.166, 5.374, 14.673], [1.193, 8.002, 16.017], [3.324, 10.633, 17.935], [7.128, 0.701, 21.63], [5.368, 4.533, 22.284], [4.722, 2.92, 20.386], [4.256, 6.977, 23.809], [3.596, 4.424, 21.279], [3.845, 5.542, 16.916], [4.656, 1.166, 16.799], [9.291, 9.703, 22.708], [10.635, 1.237, 22.152], [9.369, 5.334, 18.84], [9.647, 2.833, 24.386], [6.471, 7.274, 15.907], [2.583, 6.072, 21.774], [5.203, 1.723, 22.833], [7.243, 5.098, 15.634], [2.309, 3.263, 15.893], [8.925, 1.362, 23.268], [8.489, 0.512, 11.927], [10.932, 9.751, 21.493], [9.049, 4.488, 23.482], [9.079, 5.723, 15.974], [2.286, 1.334, 20.233], [8.863, 1.127, 14.523], [3.206, 8.105, 22.565], [2.201, 10.036, 22.313], [2.392, 5.806, 18.496], [5.41, 3.596, 18.594], [0.631, 9.839, 16.371], [3.842, 9.621, 12.629], [5.172, 1.629, 12.535], [7.903, 9.784, 16.189], [1.194, 2.762, 16.939], [7.428, 8.616, 15.102], [9.378, 7.047, 18.902], [8.969, 1.418, 17.356], [2.612, 1.538, 18.646], [7.514, 4.621, 13.717], [7.946, 1.413, 15.839], [6.278, 1.261, 15.3], [3.606, 3.756, 13.92], [1.167, 5.932, 16.694], [8.909, 1.496, 12.954], [9.703, 7.863, 20.588], [4.393, 4.956, 13.134], [5.194, 3.332, 16.293], [7.688, 7.274, 18.836], [4.116, 4.444, 15.634], [1.206, 1.59, 17.883], [8.697, 7.989, 14.122]]}, "run_times": ["melt and quench of 2 cells with the learned potential PET-MAD, 64 runs (166 atoms): 1,975 to 5,824 s each on 4 vCPUs (AMD EPYC, Intel Xeon).", "r²SCAN relaxation, 127 runs (166 atoms): 112 to 1,187 s each on 16 vCPUs (AMD EPYC, Intel Xeon).", "HSE06 single point, 4 runs (166 atoms): 580 to 856 s each on 16 vCPUs (AMD EPYC, Intel Xeon)."]}